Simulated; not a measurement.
{"formula": "Y3Rh3Si2", "space_group": "Pnma", "property": "Bader charges", "method": {"name": "r²SCAN, with Bader's analysis of the density", "program": "our DFT code", "known_error": "In our tests on over 100 crystals, our DFT code's and VASP's mean charges of an element differed by 0.01 e in the median, and by about 0.3 e at most, in perchlorates, where our DFT code's match a calculation with all the electrons."}, "notes": ["Sites are numbered by element in the order of the structure's list, and are given only where an element's atoms differ by 0.05 e or more.", "A Bader charge is not an oxidation state: in a salt it's usually smaller, and in an alloy it also counts how the atoms share the space.", "Our own script averages the atoms' charges, and gives any maximum of the density on a bond between two like atoms of a non-metal or metalloid to those atoms.", "Electrons between the atoms, as in an electride, count as an atom's unless the density has a maximum there."], "values": {"mean_charges_e": {"Y": 1.67, "Rh": -1.58, "Si": -0.13}, "charges_of_unlike_sites_e": {"Y1": 1.63, "Y2": 1.68, "Rh1": -1.93, "Rh2": -1.41}, "mean_basin_volumes_Å3": {"Y": 15.6, "Rh": 24.6, "Si": 16.5}}, "structure": {"cell": {"a": 7.544, "b": 14.699, "c": 5.539}, "sites": [["Y", "4c", 0.168, 0.25, 0.1099], ["Y", "8d", 0.0272, 0.1072, 0.636], ["Rh", "4c", 0.3205, 0.25, 0.5877], ["Rh", "8d", 0.1661, 0.0379, 0.1006], ["Si", "8d", 0.1248, 0.6018, 0.8713]], "relaxed_in": "r²SCAN", "starting_structure": "a calculated one from the Alexandria database"}, "ground_state": {"method": "r²SCAN", "program": "our DFT code", "energy_above_hull_meV_per_atom": 0, "magnetic_order": "none"}, "run_times": {"this_property": ["Our DFT code, r²SCAN single point with Bader charges (32 atoms, 168 k-points): 82 s on 16 vCPUs (Intel Xeon)."]}}